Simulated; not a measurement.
{"formula": "Rb(NH3)2Se", "space_group": "C2/c", "property": "band gap", "method": {"name": "HSE06, without phonons or spin–orbit coupling", "program": "dft", "known_error": "In our tests HSE06 closed several narrow gaps, of up to 0.3 eV, and an optical one of 0.75 eV. A zero can also be false where the real crystal has a lower symmetry."}, "notes": ["The calculation keeps the crystal's symmetry, so it could miss a gap that needs orbitals or charges to order, or atoms to pair."], "caution": "The crystal's structure or ground state is in some doubt; see the notes after the results.", "values": {"band_gap_eV": 0.0}, "structure": {"cell": {"a": 6.393, "b": 19.078, "c": 5.314, "beta": 126.02}, "sites": [["Rb", "4e", 0, 0.0874, 0.25], ["N", "8f", 0.2058, 0.3178, 0.1709], ["H", "8f", 0.0523, 0.2848, 0.0824], ["H", "8f", 0.1275, 0.3663, 0.0799], ["H", "8f", 0.2096, 0.1955, 0.935], ["Se", "4e", 0, 0.5168, 0.25]], "relaxed_in": "r²SCAN+rVV10", "starting_structure": "a calculated one from the Alexandria database"}, "ground_state": {"method": "r²SCAN+rVV10", "program": "dft", "energy_above_hull_meV_per_atom": 30, "band_gap_eV": 0.0, "magnetic_order": "none"}, "notes_on_the_results": {"notes": ["The valence and conduction bands overlap, by at least 0.03 eV.", "The remaining notes are on the crystal's structure and ground state.", "The ground state's bands, in r²SCAN+rVV10, touch or overlap only slightly, and that functional can close a real gap."]}, "run_times": {"this_property": ["HSE06 single point with band energies (20 atoms, 60 k-points, bands at 5 k-points): 30 s on 16 vCPUs (Intel Xeon)."]}}